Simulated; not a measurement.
{"formula": "CuI", "space_group": "F-43m", "property": "the elastic constants, and the bulk, shear and Young's moduli", "method": {"name": "small strains, starting from the crystal as relaxed in SCAN", "program": "VASP 6.6.1", "run_in": "SCAN", "as_run": ["VASP strained the relaxed crystal, in SCAN."], "in_general": "The cell is strained slightly along each independent direction, its atoms are relaxed, and the elastic constants are read from the stresses, in the ground state's own method and magnetic order. The moduli are Hill's means for a dense polycrystal at 0 K. They say how a perfect crystal gives at first, and nothing of when it yields or breaks. Our DFT code, VASP or ABINIT gives the forces and stresses, and our own scripts fit the constants to them. Outside our DFT code they also relax the atoms, and they correct VASP's stress for its cutoff."}, "notes": ["VASP strained the relaxed crystal, in SCAN."], "structure": {"cell": {"a": 6.001}, "sites": [["Cu", "4a", 0, 0, 0], ["I", "4c", 0.25, 0.25, 0.25]], "relaxed_in": "SCAN", "starting_structure": "a measured one from the Crystallography Open Database"}, "values": {"bulk_modulus_in_GPa": 43, "shear_modulus_in_GPa": 17, "Young's_modulus_in_GPa": 44}, "notes_on_the_results": {"notes": ["Elastic constants in GPa (atoms relaxed under strains of about 1%): C₁₁ = 56.1, C₁₂ = 36.9, C₄₄ = 24.1.", "A polycrystal, by Hill's mean: bulk modulus 43.3 GPa, shear modulus 16.6 GPa, Young's modulus 44.2 GPa, Poisson's ratio 0.33."]}, "run_times": {"this_calculation": ["The learned potential PET-OMat, finite-difference Hessian to precondition DFT's relaxation, 2 runs (2 atoms): 14 s each on 4 vCPUs (AMD EPYC).", "VASP, SCAN relaxation in a fixed cell for the elastic constants, 2 runs (2 atoms, 7×7×7 k-mesh): 2.6 min (2 steps) and 6.9 min (3 steps) on 4 vCPUs (AMD EPYC).", "Together these used 40 vCPU-minutes."]}}